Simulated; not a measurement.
{"formula": "PuMgBe2H8", "space_group": "P-3", "property": "magnetic ground state among collinear orders", "method": {"name": "r²SCAN", "program": "dft", "known_error": "On compounds of Ce, Yb and the actinides in our tests, it told rightly whether a magnet has a net moment or is an antiferromagnet in 29 of 41, and gave moments to 30 of 43 that have no magnetic order."}, "notes": ["The moments are spins alone, and a site's is that within a sphere whose radius is about 0.4 of its atom's shortest bond.", "The values with spin–orbit coupling rest on a further run, with no atom moved and the spins started along c. All the others leave it out. A small change in an actinide's spin doesn't show that the coupling matters little.", "The polarisation is averaged over about 0.1 eV.", "A partly filled 5f shell has several states in r²SCAN, and a calculation can end in one that is up to 0.1 eV per atom above the lowest, with another gap and another ranking of the magnetic orders. In our tests, r²SCAN's volumes for metals with moments on plutonium ran from 6% too small to 10% too large.", "The moments on plutonium are the spins alone, without the orbital moment, which opposes the spin and is usually as large or larger. The real moments on plutonium, and their order, may be quite different, and in many such metals they vanish. With five 5f electrons plutonium's real moment is about 1 μB at most, and with six it is zero, so a larger spin here doesn't mean a larger real moment.", "r²SCAN can give a metal moments that are too large, or that the real one lacks, and can choose the wrong order."], "caution": "Some of these results are doubtful; see the notes after them.", "structure": {"cell": {"a": 4.413, "c": 6.697}, "sites": [["Pu", "1a", 0, 0, 0], ["Mg", "1b", 0, 0, 0.5], ["Be", "2d", "1/3", "2/3", 0.2491], ["H", "2d", "1/3", "2/3", 0.0328], ["H", "6g", 0.0472, 0.3359, 0.3047]], "relaxed_in": "r²SCAN", "starting_structure": "a calculated one from the Alexandria database"}, "values": {"magnetic_order": "ferromagnetic", "kind_of_order_is_decided_in_this_method": false, "net_moment_μB_per_formula_unit": 6.0, "magnetisation_T": 0.62, "site_moments_μB": {"Pu": 4.96}, "spin_polarisation_at_fermi_level_percent": 100, "whole_band_gap_of_the_insulating_spin_eV": 4.9, "with_spin_orbit": {"sizes_of_spin_moments_μB": {"Pu": 4.75}, "net_spin_moment_μB_per_formula_unit": 5.84}, "without_it_on_the_same_k_points": {"sizes_of_spin_moments_μB": {"Pu": 4.96}, "net_spin_moment_μB_per_formula_unit": 6.0}, "list_of_orders_from_another_structure_or_filling": [{"order": "spins opposed in 2/3 of the Pu–Pu pairs at 4.39 Å and none at 6.68 Å", "energy_meV_per_magnetic_atom": -47}, {"order": "spins opposed in 2/3 of the Pu–Pu pairs at 4.39 Å and all at 6.68 Å", "energy_meV_per_magnetic_atom": -47}, {"order": "parallel spins", "energy_meV_per_magnetic_atom": 0}, {"order": "spins opposed in none of the Pu–Pu pairs at 4.39 Å and all at 6.68 Å", "energy_meV_per_magnetic_atom": 28}]}, "ground_state": {"method": "r²SCAN", "program": "dft", "energy_above_hull_meV_per_atom": 44}, "notes_on_the_results": {"notes": ["By their coarse meshes of k-points, the list's energies can be several meV off.", "The magnetic order is undecided, since an order that lay near or below parallel spins in rougher runs has no final run on this structure. The values are for the lowest that has one.", "This is the lowest state found from four collinear starts. The list's distances and energies, per Pu, are from rougher runs with fewer k-points, on the structure to which parallel spins first relaxed. With the two compared states relaxed and with the full k-points, the best other state (spins opposed in 2/3 of the pairs at 4.39 Å and all at 6.68 Å) lies 41 meV per Pu higher.", "Parallel spins gain 97 meV per Pu by a distortion that changes the crystal's symmetry, to which an opposed order led. Much of that gain may come from another filling of the f orbitals, and not from the atoms' moves.", "A distortion to a lower symmetry strains the crystal by up to 0.3% and shifts atoms by up to 0.02 Å, which is averaged out in the structure that is given. Before that averaging, Pu has 12 H at 2.45 to 2.56 Å.", "Another order, which lay 47 meV per Pu below parallel spins in the rougher runs, has no final run on this state's structure. So their lead may be smaller.", "The list is from before parallel spins gained 97 meV per Pu, so its differences hold much of that gain, and aren't couplings of the spins.", "It is a half-metal, with its gap in the minority spin. DFT can miss strong correlation in the 5f bands of plutonium, so the real states at the Fermi level may be quite different.", "The ground state's bands, in r²SCAN, touch or overlap only slightly, and that functional can close a real gap.", "Spin–orbit coupling takes the ground state's density of states at the Fermi level from 0.05 to 0.13 per eV per atom."]}}